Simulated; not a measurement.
{"formula": "CaYZn3", "space_group": "Cmcm", "property": "orbital make-up of the electronic states", "method": {"name": "r²SCAN, with Löwdin's projections of the states", "program": "our DFT code", "known_error": "In our tests on 61 crystals, our DFT code and VASP agreed within 0.05 eV on a centre and 1 point on a share nine times in ten, but another choice of orbitals often changes a share by 10 to 60% of itself, and typically moves a centre by 0.1 eV, or by 0.3 for an early metal's d and 0.7 for a metal's p."}, "notes": ["Our DFT code projects the states on free atoms' orbitals, made orthogonal by Löwdin's method, and our own script averages over energy, so counts and shares are approximate.", "A shell's centre is the mean energy of the middle 80% of its filled states, over all its element's atoms, and its marks are the means around their 10% and 90% points. Its count includes its share of the bonds, so a formally empty shell has one too.", "In our tests against measurement (in arXiv:1505.05245 and arXiv:2007.11150), r²SCAN put the d states of Zn and Cd 1.6 to 3.2 eV too high.", "Energies are from the Fermi level, and states are counted down to −17 eV. A shell may have gaps between its marks, so its centre is a mean and needn't be a level. Weight in a distant band can pull a mark far out, and the centre too.", "Densities of states are of both spins, and are converged to about 5%, except beside narrow peaks and in dips. Those at the Fermi level are averaged over about 0.1 eV, so beside a steep edge they take in its tail.", "The rest of the states lies in shells that aren't named, such as most elements' outer s, or in no orbital, as between the atoms. Most metals' empty p shells aren't projected on, so their neighbours' counts and shares take in part of that weight.", "The empty d shell of Ca is projected on for the shares, and not for the counts.", "The d shells of Ca and Y are wide enough to take in part of the neighbours' states, so their weight in the filled states and at the Fermi level can be too high."], "values": {"filled_shells": {"Y 4d": {"electrons_per_atom": 2.6, "centre_eV": -1.81, "lower_mark_eV": -5.5, "upper_mark_eV": -0.2}, "Zn 3d": {"electrons_per_atom": 10.0, "centre_eV": -7.23, "lower_mark_eV": -7.6, "upper_mark_eV": -6.9}}, "states_at_the_fermi_level_per_eV_per_atom": 0.75, "mean_states_per_eV_per_atom_in_ranges_from_the_fermi_level": {"−1.5 to 0 eV": 0.58, "−0.3 to 0 eV": 0.78, "0 to 0.3 eV": 0.61, "0 to 1.5 eV": 0.57}, "shares_at_the_fermi_level_percent": {"Y 4d": 41, "Ca 3d": 20, "Zn 3d": 1, "the rest": 38}, "states_at_the_fermi_level_per_eV_per_atom_of_its_element": {"Ca 3d": 0.74, "Y 4d": 1.52, "Zn 3d": 0.011}}, "structure": {"cell": {"a": 3.694, "b": 27.412, "c": 4.395}, "sites": [["Ca", "4c", 0, 0.2049, 0.25], ["Y", "4c", 0, 0.9313, 0.25], ["Zn", "4c", 0, 0.3372, 0.25], ["Zn", "4c", 0, 0.5226, 0.25], ["Zn", "4c", 0, 0.6141, 0.25]], "relaxed_in": "r²SCAN", "starting_structure": "a calculated one from the Alexandria database"}, "ground_state": {"method": "r²SCAN", "program": "our DFT code", "energy_above_hull_meV_per_atom": 30, "magnetic_order": "none"}, "notes_on_the_results": {"notes": ["Within 1.5 eV of the Fermi level the density of states, per eV and atom and averaged over about 0.1 eV, is highest (0.79) at −0.10 eV. Within 1.5 eV of the Fermi level it is lowest (0.35) at the lower end of that range."]}, "run_times": {"this_property": ["Our DFT code, r²SCAN single point with density of states, 2 runs (10 atoms, 800 k-points, 4,860-point k-mesh for the density of states): 71 to 88 s each on 16 vCPUs (AMD EPYC).", "Of these, the runs added for the analysis of the shells (methods run: r²SCAN) used 23 vCPU-minutes.", "Of these, the runs added for the analysis of the Fermi level (methods run: r²SCAN) used 19 vCPU-minutes.", "A calculation may also rest on runs that weren't added for it."]}}